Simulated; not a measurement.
{"formula": "Nb3Cl7", "space_group": "Cmce", "property": "band gap", "method": {"name": "HSE06, without phonons or spin–orbit coupling, but for the values that name the coupling", "program": "dft", "known_error": "We have no test on such crystals, and in our tests on other compounds of early transition metals HSE06 was usually wider than the measured gap, mostly an edge of absorption, by 0.4 to 1.0 eV."}, "notes": ["Coordinates of k are in the reciprocal axes of the conventional cell."], "structure": {"cell": {"a": 13.593, "b": 12.581, "c": 11.112}, "sites": [["Nb", "8f", 0, 0.1346, 0.0962], ["Nb", "16g", 0.1087, 0.0619, 0.8881], ["Cl", "8d", 0.2519, 0, 0], ["Cl", "8e", 0.25, 0.3578, 0.25], ["Cl", "8f", 0, 0.1479, 0.7338], ["Cl", "16g", 0.1239, 0.0919, 0.2469], ["Cl", "16g", 0.1246, 0.2362, 0.9877]], "relaxed_in": "r²SCAN", "starting_structure": "a measured one from the Crystallography Open Database"}, "values": {"band_gap_eV": 1.45, "gap_type": "direct", "valence_top_at": "zone-boundary point k = (1, 0, 0)", "conduction_bottom_at": "zone-boundary point k = (1, 0, 0)", "least_direct_gap_eV": 1.45, "band_gap_with_spin_orbit_eV": 1.44}, "ground_state": {"method": "r²SCAN", "program": "dft", "energy_above_hull_meV_per_atom": 0, "band_gap_eV": 1.06, "magnetic_order": "none"}, "notes_on_the_results": {"notes": ["The valence bands are as high at Γ, to within 0.01 eV.", "The gap with spin–orbit coupling is HSE06's, less the 0.01 eV that the coupling takes from the gap in r²SCAN on this structure."]}, "run_times": {"this_property": ["HSE06 single point with band energies (40 atoms, 8 k-points, bands at 5 k-points): 51 s on 32 vCPUs (AMD EPYC).", "r²SCAN+SOC single point with band energies (40 atoms, 16 k-points, with a search for the band edges over many further k-points): 94 s on 16 vCPUs (AMD EPYC).", "Together these used 52 vCPU-minutes.", "Of these, the runs added for a study of the band edges with spin–orbit coupling (methods run: r²SCAN+SOC) used 25 vCPU-minutes.", "A calculation may also rest on runs that weren't added for it."]}}